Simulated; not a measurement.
{"formula": "SrLa2Zn", "space_group": "P4mm", "property": "orbital make-up of the electronic states", "method": {"name": "r²SCAN, with Löwdin's projections of the states", "program": "our DFT code", "known_error": "In our tests on 61 crystals, our DFT code and VASP agreed within 0.05 eV on a centre and 1 point on a share nine times in ten, but another choice of orbitals often changes a share by 10 to 60% of itself, and typically moves a centre by 0.1 eV, or by 0.3 for an early metal's d and 0.7 for a metal's p."}, "notes": ["Our DFT code projects the states on free atoms' orbitals, made orthogonal by Löwdin's method, and our own script averages over energy, so counts and shares are approximate.", "A shell's centre is the mean energy of the middle 80% of its filled states, over all its element's atoms, and its marks are the means around their 10% and 90% points. Its count includes its share of the bonds, so a formally empty shell has one too.", "In our tests against measurement (in arXiv:1505.05245 and arXiv:2007.11150), r²SCAN put the d states of Zn and Cd 1.6 to 3.2 eV too high.", "Energies are from the Fermi level, and states are counted down to −12 eV, or −17 for La 5d and Zn 3d. A shell may have gaps between its marks, so its centre is a mean and needn't be a level. Weight in a distant band can pull a mark far out, and the centre too.", "Densities of states are of both spins, and are converged to about 5%, except beside narrow peaks and in dips. Those at the Fermi level are averaged over about 0.1 eV, so beside a steep edge they take in its tail.", "The rest of the states lies in shells that aren't named, such as most elements' outer s, or in no orbital, as between the atoms. Most metals' empty p shells aren't projected on, so their neighbours' counts and shares take in part of that weight.", "The empty d shell of Sr is projected on for the shares, and not for the counts.", "The d shells of Sr and La are wide enough to take in part of the neighbours' states, so their weight in the filled states and at the Fermi level can be too high.", "The f shell of La is empty in the free atom, so its count is mixed in from other states, and its weight in the filled states and at the Fermi level depends much on the projection."], "caution": "The crystal's structure or ground state is in some doubt; see the notes after the results.", "structure": {"cell": {"a": 3.826, "c": 9.621}, "sites": [["Sr", "1a", 0, 0, 0], ["La", "1a", 0, 0, 0.3892], ["La", "1b", 0.5, 0.5, 0.6581], ["Zn", "1b", 0.5, 0.5, 0.2109]], "relaxed_in": "r²SCAN", "starting_structure": "a calculated one from the Alexandria database"}, "values": {"filled_shells": {"La 5d": {"electrons_per_atom": 2.5, "centre_eV": -0.92, "lower_mark_eV": -2.5, "upper_mark_eV": -0.2}, "La 4f": {"electrons_per_atom": 0.1, "centre_eV": -0.64, "lower_mark_eV": -2.0, "upper_mark_eV": -0.1}, "Zn 3d": {"electrons_per_atom": 10.0, "centre_eV": -7.19, "lower_mark_eV": -7.2, "upper_mark_eV": -7.1}}, "states_at_the_fermi_level_per_eV_per_atom": 0.94, "mean_states_per_eV_per_atom_in_ranges_from_the_fermi_level": {"−1.5 to 0 eV": 1.09, "−0.3 to 0 eV": 1.04, "0 to 0.3 eV": 0.99, "0 to 1.5 eV": 1.28}, "shares_at_the_fermi_level_percent": {"La 5d": 57, "Sr 4d": 18, "La 4f": 6, "the rest": 18}, "states_at_the_fermi_level_per_eV_per_atom_of_its_element": {"Sr 4d": 0.7, "La 5d": 1.07, "La 4f": 0.12, "Zn 3d": 0.009}}, "ground_state": {"method": "r²SCAN", "program": "our DFT code", "energy_above_hull_meV_per_atom": 82, "magnetic_order": "antiferromagnetic", "kind_of_order_is_decided_in_this_method": false}, "notes_on_the_results": {"notes": ["Within 1.5 eV of the Fermi level the density of states, per eV and atom and averaged over about 0.1 eV, is highest (1.99) at the upper end of that range. Within 1.5 eV of the Fermi level it is lowest (0.89) at the lower end of that range.", "The remaining notes are on the crystal's structure and ground state.", "The magnetic order is undecided, since the lowest states are too close to rank with confidence. DFT often gives a metal weak moments that the real one lacks, so this one's may not be real.", "In its magnetic order, a distortion shifts atoms by up to 0.05 Å, which is averaged out in the structure that is given."]}, "run_times": {"this_property": ["Our DFT code, r²SCAN single point with density of states, 4 runs (16 atoms, 108 k-points, 595-point k-mesh for the density of states, spin-polarised): 4.6 to 21 min each on 16 vCPUs, summing to 52 min.", "Of these, the runs added for the analysis of the shells (methods run: r²SCAN) used 5.8 vCPU-hours.", "Of these, the runs added for the analysis of the Fermi level (methods run: r²SCAN) used 8.1 vCPU-hours.", "A calculation may also rest on runs that weren't added for it."]}}